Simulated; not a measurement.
{"formula": "ReO3Cl", "space_group": "P2_1/c", "property": "band gap", "method": {"name": "HSE06, without phonons or spin–orbit coupling, but for the values that name the coupling", "program": "dft", "known_error": "In our tests on crystals of molecules or rare-gas atoms, HSE06's gap was 2 to 4.6 eV narrower than our G₀W₀'s and 3.8 narrower than one measured band gap, though 0.3 above one edge of absorption."}, "notes": ["HSE06's band edges were sought on its k-mesh, at points where the ground state's bands lie at or near their edges, and where its own levels pointed to a narrower gap. So a place that symmetry doesn't fix is usually taken from those bands, and is only rough.", "The change that spin–orbit coupling makes to the gap is from HSE06 made self-consistent with it.", "Coordinates of k are in the reciprocal axes of the conventional cell."], "structure": {"cell": {"a": 5.529, "b": 8.774, "c": 8.801, "beta": 123.32}, "sites": [["Re", "4e", 0.074, 0.2255, 0.269], ["O", "4e", 0.0748, 0.1688, 0.4541], ["O", "4e", 0.1982, 0.0925, 0.8095], ["O", "4e", 0.2755, 0.7293, 0.4104], ["Cl", "4e", 0.3509, 0.0677, 0.2306]], "relaxed_in": "r²SCAN+rVV10", "starting_structure": "a calculated one from the Materials Project"}, "values": {"band_gap_eV": 5.09, "gap_type": "indirect", "valence_top_at": "zone-boundary point k = (0.5, 0, 0)", "conduction_bottom_at": "near k = (0.06, 0, −0.31)", "least_direct_gap_eV": 5.16, "least_direct_gap_at": "near k = (0.09, 0.04, −0.44)", "band_gap_with_spin_orbit_eV": 5.02, "least_direct_gap_with_spin_orbit_eV": 5.08}, "ground_state": {"method": "r²SCAN+rVV10", "program": "dft", "energy_above_hull_meV_per_atom": 0, "band_gap_eV": 4.0, "band_gap_with_spin_orbit_eV": 3.94, "magnetic_order": "none"}, "run_times": {"this_property": ["HSE06 single point with band energies, 2 runs (20 atoms): 13 s (12 k-points, bands at 3 k-points) and 19 s (20 k-points, bands at 8 k-points) on 16 vCPUs (Intel Xeon 6975P-C).", "HSE06+SOC single point with band energies (20 atoms, 12 k-points, bands at 3 k-points): 53 s on 32 vCPUs (AMD EPYC).", "Together these used 37 vCPU-minutes."]}}